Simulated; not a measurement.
{"series": "Capture at the levels of Cr_Si in 4H-SiC", "what_changes": "the charge", "about": "These values are gathered from the members' own records, and the series may have further members that aren't given here. A pair of members is compared in the methods that have both. The methods disagree on it if two put it in opposite orders, each by more than any stated margin, and it's otherwise too close to tell if one is within that margin. Signs are counted likewise. A percentage is null where the mean size is within the margin. Agreement between methods doesn't show that they're right.", "quantities": [{"quantity": "the level above the valence band, in eV", "methods_and_checks": ["DFT, in supercells of 120 to 224 sites, with the screened hybrid HSE06, r²SCAN with 1/ε∞ of exact exchange (DD-r²SCAN), the middle-range hybrid HISS and plain r²SCAN. Each has its own band edges and its own curves, along the line between the two charges' minima. A small v is a vacancy. HSE06's levels passed their lab check, missing 55 measured ones, mostly in Si, Ge and GaN, by 0.13 eV on average (10% of the gap), while HISS's and r²SCAN's failed it. HSE06's differences within a host missed by 0.14 eV, nearly their own mean size, its only three in oxides were about 0.4 eV too shallow, and no gate oxide or silicon nitride was checked."], "members": [{"member": "(0/-1)", "note": "It lies on the quasi-cubic site of Si.", "HSE06": 2.35, "DD-r²SCAN": 2.5, "HISS": 2.43, "r²SCAN": 2.2}, {"member": "(-1/-2)", "note": "It lies on the quasi-cubic site of Si. It's outside the gap in r²SCAN.", "HSE06": 3.01, "DD-r²SCAN": 3.2, "HISS": 3.22, "r²SCAN": 2.75}], "agreement": {"margin": 0.03, "all methods": {"on_each_member's_sign": {"agree": 2, "disagree": 0}, "on_each_pair's_order": {"disagree": 0}}, "DD-r²SCAN against HSE06": {"on_each_member's_sign": {"agree": 2, "disagree": 0}, "on_each_pair's_order": {"disagree": 0}, "mean_difference": 0.17, "mean_absolute_difference_as_percent_of_the_mean_size": 6.3, "mean_absolute_difference_in_changes_between_members_as_percent_of_their_mean_size": 6.1}, "HISS against HSE06": {"on_each_member's_sign": {"agree": 2, "disagree": 0}, "on_each_pair's_order": {"disagree": 0}, "mean_difference": 0.145, "mean_absolute_difference_as_percent_of_the_mean_size": 5.4, "mean_absolute_difference_in_changes_between_members_as_percent_of_their_mean_size": 19.7}, "r²SCAN against HSE06": {"on_each_member's_sign": {"agree": 2, "disagree": 0}, "on_each_pair's_order": {"disagree": 0}, "mean_difference": -0.205, "mean_absolute_difference_as_percent_of_the_mean_size": 7.6, "mean_absolute_difference_in_changes_between_members_as_percent_of_their_mean_size": 16.7}}}, {"quantity": "the mean of the two charges' relaxation energies, in eV", "methods_and_checks": ["DFT, in supercells of 120 to 224 sites, with the screened hybrid HSE06, r²SCAN with 1/ε∞ of exact exchange (DD-r²SCAN), the middle-range hybrid HISS and plain r²SCAN. Each has its own band edges and its own curves, along the line between the two charges' minima. A small v is a vacancy. These missed their lab check: 20 in HSE06, mostly in GaN, were too large by 0.17 eV on average (53% of their mean), as an offset and not a factor, though changes within a host were good to 28%."], "members": [{"member": "(0/-1)", "note": "It lies on the quasi-cubic site of Si.", "HSE06": 0.4, "DD-r²SCAN": 0.41, "HISS": 0.45, "r²SCAN": 0.33}, {"member": "(-1/-2)", "note": "It lies on the quasi-cubic site of Si.", "HISS": 0.4, "r²SCAN": 0.27}]}, {"quantity": "the classical barrier to capturing an electron, in eV, where the level is in the gap and the curves give one under 2.5", "methods_and_checks": ["DFT, in supercells of 120 to 224 sites, with the screened hybrid HSE06, r²SCAN with 1/ε∞ of exact exchange (DD-r²SCAN), the middle-range hybrid HISS and plain r²SCAN. Each has its own band edges and its own curves, along the line between the two charges' minima. A small v is a vacancy. These missed their lab check: half of 16 in HSE06 were 0.12 to 2.3 eV where the measured activation energy is under 0.09, so a high one doesn't show that the real capture is slow."], "members": [{"member": "(0/-1)", "note": "It lies on the quasi-cubic site of Si. HSE06's, DD-r²SCAN's, HISS's and r²SCAN's rest on an extended curve.", "r²SCAN": 0.01}, {"member": "(-1/-2)", "note": "It lies on the quasi-cubic site of Si.", "HSE06": 0.03, "DD-r²SCAN": 0.0, "HISS": 0.0}]}]}